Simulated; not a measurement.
{"material": "amorphous Sr₀.₈Al₀.₂O₁.₁ on Si₃Ge", "family": "amorphous insulators on silicon, germanium and other cubic channels", "design": {"channel": "Si3Ge", "host": "Sr", "guest": "Al", "share": 0.2, "nitrogen": 0}, "what": "one cell of amorphous Sr₀.₈Al₀.₂O₁.₁", "formula": "Al10Sr40O55", "method": "Quenched from the melt with the learned potential PET-MAD, which also gave the vibrations, and relaxed with its cell in r²SCAN (our DFT code). The gap with vibrations is from one snapshot, so its difference from the gap at rest is noisy. A gap is at Γ. It passes over one filled level for every 20 anions, and up to as many empty ones that are spread over fewer than ten atoms. Our DFT code is version 0.2.0, and VASP is version 6.6.1, in our patched build r10. PET-MAD gives forces in two ways, as the gradient of its energy and by a quicker direct prediction, which needn't agree with it. This cell was quenched with the gradient, and the glasses in the method's own check against measurements with the direct forces. The optical permittivity is from r²SCAN in VASP.", "check_against_measurements": {"summary": "This method failed its check, against internal photoemission from one group on 12 channels and photoemission from seven groups on silicon. Between channels, a change in the insulator's conduction edge over the channel's valence edge was 0.68 eV off (root mean square), where 0.5 was allowed and predicting no change gives 0.70. A change of insulator was 0.69 eV off for electrons, against 0.64, and 0.87 for holes, against 0.92. Without silica, both were about twice as far off as predicting no change. Against internal photoemission, the conduction edges of insulators other than silica lay 0.5 eV too low on silicon, on average, and 0.5 eV too high on germanium. Barriers for holes were 0.7 eV too high on average, and Al₂O₃'s and HfO₂'s on silicon 0.9 to 2.3 eV too high. Nine of the alloy channels weren't compared, SiGe among them. The channel's gap, which the barrier for electrons subtracts, is unchecked, as are the density, the permittivity and the bonds.", "properties": {}}, "caveats": ["By our own rule, a cell is partly crystallised if its cations' strongest Bragg peak is over half a perfect crystal's. Glassy ones have 0.15 to 0.4 of it, and some lie between.", "The hybrid's gaps of these glasses can miss those of real films by about 2 eV either way. Silica's is 9.9 eV against a measured 8.9 (Afanas'ev and Stesmans, 2000)."], "quench_ps": 13.8, "partly_crystallised": false, "density_g_cm3": 4.148, "optical_permittivity_zz": 3.128, "gap_ev": {"r2scan": 2.963, "hse06": 3.903, "dielectric_dependent_pbe0": 5.224, "dielectric_dependent_pbe0_with_vibrations": 4.924}, "cations": {"Al": {"anions_around": 4.0, "median_bond_angstrom": 1.767}, "Sr": {"anions_around": 5.525, "median_bond_angstrom": 2.54}}, "largest_force_left_ev_angstrom": 0.05, "structure_from_learned_potential": {"lattice_angstrom": [[12.313, 0.0, 0.0], [0.0, 12.313, 0.0], [0.0, 0.0, 12.313]], "sites_fractional": [["O", 0.2876, 0.1865, 0.6754], ["O", 0.3495, 0.8396, 0.3626], ["O", 0.5163, 0.7274, 0.5602], ["Sr", 0.9152, 0.3739, 0.3812], ["O", 0.5373, 0.022, 0.9197], ["O", 0.4477, 0.0303, 0.6304], ["Sr", 0.539, 0.2369, 0.9119], ["Sr", 0.3827, 0.6548, 0.4371], ["Sr", 0.6405, 0.2403, 0.4283], ["O", 0.0292, 0.5247, 0.4396], ["Sr", 0.3719, 0.3868, 0.4361], ["O", 0.1653, 0.2943, 0.0856], ["O", 0.1682, 0.9303, 0.6735], ["Sr", 0.8564, 0.6769, 0.7871], ["Sr", 0.1103, 0.2346, 0.885], ["O", 0.9523, 0.2749, 0.0121], ["Al", 0.3677, 0.1324, 0.5672], ["Sr", 0.0246, 0.6116, 0.2456], ["O", 0.1494, 0.3986, 0.8075], ["O", 0.9393, 0.824, 0.65], ["Al", 0.7024, 0.2176, 0.1704], ["Sr", 0.9421, 0.678, 0.5219], ["Sr", 0.0504, 0.414, 0.6408], ["Sr", 0.817, 0.4315, 0.0919], ["O", 0.4937, 0.4124, 0.8298], ["O", 0.0315, 0.902, 0.1785], ["Sr", 0.1329, 0.7312, 0.711], ["O", 0.6757, 0.6175, 0.688], ["O", 0.5496, 0.9263, 0.2923], ["O", 0.0409, 0.0043, 0.3971], ["Al", 0.989, 0.8946, 0.3171], ["O", 0.4529, 0.2098, 0.4817], ["O", 0.6645, 0.866, 0.6649], ["O", 0.7711, 0.2929, 0.27], ["Sr", 0.2469, 0.4771, 0.17], ["O", 0.3826, 0.8523, 0.1323], ["Al", 0.1684, 0.5504, 0.4683], ["O", 0.1735, 0.6422, 0.102], ["O", 0.5804, 0.1739, 0.2357], ["Al", 0.6527, 0.734, 0.6093], ["O", 0.0123, 0.2007, 0.2274], ["O", 0.8265, 0.9519, 0.9105], ["O", 0.6647, 0.3007, 0.0572], ["Sr", 0.3078, 0.0033, 0.7712], ["Sr", 0.2016, 0.8025, 0.2119], ["Al", 0.5223, 0.5769, 0.2139], ["Al", 0.4483, 0.8319, 0.2571], ["O", 0.6993, 0.7986, 0.0806], ["Sr", 0.9108, 0.8239, 0.0402], ["O", 0.1944, 0.0421, 0.9325], ["Sr", 0.5759, 0.5374, 0.9533], ["O", 0.3888, 0.2214, 0.0492], ["Sr", 0.1866, 0.8809, 0.4823], ["Sr", 0.8686, 0.106, 0.3189], ["O", 0.8524, 0.6659, 0.176], ["O", 0.0107, 0.7528, 0.8885], ["Sr", 0.0774, 0.0639, 0.0927], ["Sr", 0.9947, 0.939, 0.7994], ["O", 0.7776, 0.1042, 0.131], ["O", 0.2428, 0.5481, 0.345], ["Sr", 0.6352, 0.4124, 0.6956], ["Sr", 0.633, 0.9831, 0.1148], ["Sr", 0.7145, 0.776, 0.2947], ["Al", 0.0269, 0.3035, 0.1304], ["O", 0.7333, 0.0967, 0.5287], ["O", 0.6505, 0.5697, 0.1504], ["O", 0.0504, 0.7752, 0.3633], ["O", 0.3204, 0.2925, 0.2593], ["Sr", 0.6242, 0.0583, 0.7063], ["O", 0.4816, 0.4754, 0.5778], ["Al", 0.7413, 0.662, 0.0868], ["Sr", 0.6344, 0.5357, 0.472], ["O", 0.2503, 0.0924, 0.1849], ["Sr", 0.8412, 0.224, 0.6304], ["O", 0.7354, 0.7261, 0.4883], ["O", 0.7733, 0.5962, 0.9645], ["O", 0.8475, 0.9081, 0.3331], ["Sr", 0.4437, 0.629, 0.7235], ["Sr", 0.8193, 0.9178, 0.5368], ["O", 0.2697, 0.6453, 0.8262], ["O", 0.9996, 0.2452, 0.5001], ["Sr", 0.1048, 0.1123, 0.6085], ["O", 0.2765, 0.0733, 0.4723], ["Sr", 0.411, 0.096, 0.3148], ["O", 0.9776, 0.1459, 0.758], ["O", 0.5096, 0.7036, 0.2766], ["O", 0.5131, 0.4811, 0.3206], ["O", 0.6944, 0.2273, 0.7775], ["O", 0.7484, 0.3794, 0.5225], ["Sr", 0.3513, 0.6973, 0.9963], ["Sr", 0.3217, 0.3855, 0.72], ["Sr", 0.5107, 0.908, 0.497], ["Sr", 0.1081, 0.5713, 0.9073], ["O", 0.2018, 0.6777, 0.5303], ["Al", 0.2787, 0.2259, 0.1388], ["Sr", 0.3619, 0.0217, 0.0287], ["O", 0.9894, 0.5832, 0.6956], ["O", 0.5118, 0.7042, 0.8896], ["Sr", 0.6405, 0.8476, 0.8825], ["Sr", 0.1443, 0.1745, 0.3617], ["Sr", 0.4973, 0.3426, 0.1687], ["O", 0.432, 0.5379, 0.1089], ["Sr", 0.8199, 0.1508, 0.9268], ["O", 0.9949, 0.4295, 0.1859], ["O", 0.2205, 0.4438, 0.5506]]}, "structure_after_r2scan": {"lattice_angstrom": [[12.03, 0.23, 0.218], [0.23, 12.664, -0.03], [0.218, -0.03, 12.239]], "sites_fractional": [["O", 0.2977, 0.1988, 0.6852], ["O", 0.3233, 0.8273, 0.3602], ["O", 0.5065, 0.7416, 0.5649], ["Sr", 0.9292, 0.3654, 0.3797], ["O", 0.5113, 0.0192, 0.8879], ["O", 0.4674, 0.0456, 0.629], ["Sr", 0.5348, 0.2321, 0.9092], ["Sr", 0.3769, 0.654, 0.4384], ["Sr", 0.6497, 0.2424, 0.4331], ["O", 0.0206, 0.5227, 0.4381], ["Sr", 0.3707, 0.3934, 0.4387], ["O", 0.1757, 0.2954, 0.0862], ["O", 0.1888, 0.9277, 0.6781], ["Sr", 0.8361, 0.6785, 0.7878], ["Sr", 0.1194, 0.2371, 0.8896], ["O", 0.959, 0.2739, 0.0196], ["Al", 0.382, 0.1463, 0.5736], ["Sr", 0.0157, 0.6076, 0.2454], ["O", 0.1334, 0.4023, 0.8104], ["O", 0.9666, 0.8471, 0.6119], ["Al", 0.7205, 0.22, 0.1675], ["Sr", 0.9397, 0.6775, 0.5252], ["Sr", 0.0412, 0.4194, 0.643], ["Sr", 0.8197, 0.4294, 0.0926], ["O", 0.4939, 0.409, 0.8363], ["O", 0.0292, 0.899, 0.1611], ["Sr", 0.1379, 0.7279, 0.7135], ["O", 0.6713, 0.6138, 0.6722], ["O", 0.5233, 0.9273, 0.2922], ["O", 0.0252, 0.9964, 0.3729], ["Al", 0.9679, 0.8931, 0.2942], ["O", 0.4583, 0.2243, 0.4822], ["O", 0.686, 0.8492, 0.678], ["O", 0.7743, 0.3053, 0.265], ["Sr", 0.2442, 0.4726, 0.1686], ["O", 0.3665, 0.8397, 0.1283], ["Al", 0.1602, 0.5503, 0.4661], ["O", 0.1644, 0.6339, 0.0964], ["O", 0.6042, 0.1682, 0.2423], ["Al", 0.6484, 0.7368, 0.6041], ["O", 0.0191, 0.2156, 0.2416], ["O", 0.8143, 0.9582, 0.9062], ["O", 0.6741, 0.294, 0.0528], ["Sr", 0.3281, 0.013, 0.7812], ["Sr", 0.1889, 0.7888, 0.2124], ["Al", 0.5193, 0.5777, 0.2146], ["Al", 0.4309, 0.8293, 0.2546], ["O", 0.698, 0.7952, 0.0751], ["Sr", 0.9075, 0.8276, 0.0308], ["O", 0.2066, 0.0569, 0.9435], ["Sr", 0.5762, 0.5318, 0.9555], ["O", 0.4082, 0.2126, 0.0658], ["Sr", 0.1393, 0.8703, 0.4898], ["Sr", 0.8708, 0.1135, 0.3286], ["O", 0.8522, 0.667, 0.1672], ["O", 0.0013, 0.7584, 0.8727], ["Sr", 0.0774, 0.0691, 0.1018], ["Sr", 0.9883, 0.9375, 0.7842], ["O", 0.8078, 0.1113, 0.1323], ["O", 0.2429, 0.547, 0.3444], ["Sr", 0.6352, 0.4034, 0.6966], ["Sr", 0.6784, 0.9797, 0.1603], ["Sr", 0.7048, 0.7604, 0.2929], ["Al", 0.0341, 0.3058, 0.1348], ["O", 0.7587, 0.0989, 0.5166], ["O", 0.6519, 0.5725, 0.1478], ["O", 0.0153, 0.775, 0.3526], ["O", 0.3261, 0.2961, 0.2642], ["Sr", 0.6387, 0.0447, 0.7129], ["O", 0.4824, 0.4788, 0.582], ["Al", 0.7423, 0.6604, 0.0786], ["Sr", 0.6439, 0.5303, 0.4764], ["O", 0.2547, 0.0992, 0.1953], ["Sr", 0.8515, 0.216, 0.6316], ["O", 0.7354, 0.7241, 0.4815], ["O", 0.7772, 0.5892, 0.958], ["O", 0.8208, 0.9178, 0.2997], ["Sr", 0.4541, 0.6282, 0.7228], ["Sr", 0.8135, 0.9134, 0.5166], ["O", 0.2688, 0.6229, 0.8201], ["O", 0.0177, 0.241, 0.5103], ["Sr", 0.127, 0.1182, 0.628], ["O", 0.2951, 0.0759, 0.4828], ["Sr", 0.4254, 0.1108, 0.3157], ["O", 0.9825, 0.1416, 0.7705], ["O", 0.5012, 0.7045, 0.2732], ["O", 0.5161, 0.4879, 0.3244], ["O", 0.6962, 0.22, 0.7742], ["O", 0.7584, 0.3718, 0.5273], ["Sr", 0.3419, 0.6876, 0.993], ["Sr", 0.3162, 0.4077, 0.7285], ["Sr", 0.4402, 0.9113, 0.4992], ["Sr", 0.091, 0.5698, 0.9062], ["O", 0.1775, 0.6783, 0.522], ["Al", 0.2863, 0.2263, 0.1466], ["Sr", 0.3702, 0.0164, 0.0424], ["O", 0.9841, 0.5914, 0.699], ["O", 0.5143, 0.6977, 0.892], ["Sr", 0.6258, 0.8528, 0.8942], ["Sr", 0.1482, 0.1542, 0.368], ["Sr", 0.5082, 0.3423, 0.1759], ["O", 0.4323, 0.5335, 0.1114], ["Sr", 0.8281, 0.1549, 0.9254], ["O", 0.9984, 0.4318, 0.1846], ["O", 0.2156, 0.4548, 0.5558]]}, "run_times": ["r²SCAN and HSE06 on the channel's crystal in our DFT code (8 atoms): 120 s on 16 vCPUs (Intel Xeon).", "melt and quench of the insulator on the channel with PET-MAD, 10 runs (230 atoms): 908 to 1,190 s each on 16 vCPUs (AMD EPYC, Intel Xeon).", "r²SCAN relaxation of the stack in our DFT code, 10 runs (230 atoms): 244 to 304 s each on 16 vCPUs (AMD EPYC, Intel Xeon).", "melt, quench and vibrations of the glass with PET-MAD, on its energy's gradient, 6 runs (105 atoms): 1,636 to 2,085 s each on 4 vCPUs (Intel Xeon).", "r²SCAN relaxation of the glass in our DFT code, 6 runs (105 atoms): 107 to 632 s each on 16 vCPUs (AMD EPYC, Intel Xeon).", "levels of the glass in our DFT code, once with HSE06 and twice with dielectric-dependent PBE0, 6 runs (105 atoms): 233 to 702 s each on 16 vCPUs (AMD EPYC, Intel Xeon)."]}